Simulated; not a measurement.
{"material": "Zr₂Cu on diamond(111)", "family": "contacts to diamond", "design": {"semiconductor": "diamond", "face": "(111)", "contact": "Zr2Cu", "termination": null}, "name": "Zr₂Cu on diamond(111)", "semiconductor": "diamond", "semiconductor_face": "(111)", "contact": "Zr2Cu", "contact_structure": "relaxed from COD 1524981", "contact_space_group": "I4/mmm", "spin": "none, so any magnetic order is left out", "terminating_element": null, "segregated_element": null, "method": "Periodic cells of alternating semiconductor and contact, each with two interfaces and its own orientation of the contact, which takes the strain. The learned potential PET-MAD chose each cell's endings and arrangement. Our DFT code then relaxed all but the semiconductor's middle in r²SCAN (PAW, 480 eV). A barrier joins r²SCAN's Fermi level to the bulk's HSE06 band edges through the electrostatic potential in that middle, with spin–orbit coupling in the valence edge. It and the interface energy are means of the cell's two interfaces. The interface energy is against the bulk semiconductor and the strained contact, whose strain energy is the learned potential's, at the chemical potentials given, which are in the middle of any range that is left free, and against the pure element for any added atoms. That with no reservoir has each cell at the potentials that favour it least, of those that the two crystals allow. A relaxation has settled once its forces are under 0.12 eV/Å and the next step promises under 0.03 eV, or once they are under 0.35 eV/Å and two steps have gained under 0.03 eV.", "check_against_measurements": {"summary": "This method failed its comparison with measurements on such contacts. Against published hole barriers of 38 contacts on bare or terminated diamond, it was 0.62 eV off (root mean square), and 0.31 eV too high on average. The difference between two contacts or terminations was 0.66 eV off, which ties with the 0.67 eV of predicting none. Compounds and interface energies are unchecked. That comparison came before terminated faces were made to keep their order, and a rerun of most of those cases was no better. The calculated gap is 5.30 eV, against a measured 5.47 (as quoted by Baumann and Nemanich, Journal of Applied Physics 83, 2072, 1998). So these values are this method's, and aren't known to be a real contact's.", "properties": {}}, "notes": ["every interface is clean and at 0 K; the search lets the outer 3 to 4 Å of each crystal mix, which for a reactive metal can take up most or all of the contact, as that may be only 11 Å thick", "the search is short and can miss the lowest arrangement, and the barriers have no image lowering or band bending", "the k-mesh is shifted to leave out the zone's centre, so states at a band's very edge aren't sampled; a negative barrier means that the Fermi level lies in the band, and its size is rough", "VASP supplied the band edges' small steps from the k-mesh to the true extrema, and the spin–orbit shift"], "electron_barrier_eV": 3.9, "hole_barrier_eV": 1.4, "hse06_band_gap_eV": 5.3, "interface_energy_J_per_m2": 2.17, "interface_energy_with_no_reservoir_J_per_m2": 2.21, "values_are": "means over the cells", "cells_without_a_result": 0, "barrier_standard_error_eV": 0.08, "barrier_standard_error_is": "from the 0.14 eV by which such a contact's cells usually scatter", "chemical_potentials_against_the_elements_eV": {"C": 0.0, "Zr": -0.1, "Cu": -0.2}, "cells": [{"contact_face": "(001)", "contact_strains_percent": [-0.4, -4.2], "area_angstrom2": 49.4, "formula": "C180Cu15Zr30", "electron_barrier_eV": 3.75, "hole_barrier_eV": 1.55, "interface_energy_J_per_m2": 1.95, "k_mesh": [6, 2, 1], "largest_force_eV_per_angstrom": 0.164, "relaxation_settled": true, "thickest_mixed_layer_angstrom": 0.0, "contact_atoms": 45, "contact_atoms_over_3.6_angstrom_from_the_semiconductors": 35, "structure_from_the_learned_potential": {"lattice_angstrom": [[0.0, 4.361, 0.0], [-11.33, -2.18, 0.0], [-5.034, 0.888, 37.815]], "species": ["Cu", "Cu", "Cu", "Cu", "Cu", "Zr", "Zr", "Zr", "Zr", "Zr", "C", "C", "C", "C", "C", "C", "C", "C", "C", "C", "C", "C", "C", "C", "C", "C", "C", "C", "C", "C", "C", "C", "C", "C", "C", "C", "C", "C", "C", "C", "C", "C", "C", "C", "C", "C", "C", "C", "C", "C", "C", "C", "C", "C", "C", "C", "C", "C", "C", "C", "C", "C", "C", "C", "C", "C", "C", "C", "C", "C", "C", "C", "C", "C", "C", "C", "C", "C", "C", "C", "C", "C", "C", "C", "C", "C", "C", "C", "C", "C", "C", "C", "C", "C", "C", "C", "C", "C", "C", "C", "C", "C", "C", "C", "C", "C", "C", "C", "C", "C", "C", "C", "C", "C", "C", "C", "C", "C", "C", "C", "C", "C", "C", "C", "C", "C", "C", "C", "C", "C", "C", "C", "C", "C", "C", "C", "C", "C", "C", "C", "C", "C", "C", "C", "C", "C", "C", "C", "C", "C", "C", "C", "C", "C", "C", "C", "C", "C", "C", "C", "C", "C", "C", "C", "C", "C", "C", "C", "C", "C", "C", "C", "C", "C", "C", "C", "C", "C", "C", "C", "C", "C", "C", "C", "C", "C", "C", "C", "C", "C", "Zr", "Zr", "Zr", "Zr", "Zr", "Cu", "Cu", "Cu", "Cu", "Cu", "Zr", "Zr", "Zr", "Zr", "Zr", "Zr", "Zr", "Zr", "Zr", "Zr", "Cu", "Cu", "Cu", "Cu", "Cu", "Zr", "Zr", "Zr", "Zr", "Zr", "Zr", "Zr", "Zr", "Zr", "Zr"], "cartesian_positions_angstrom": [[-2.463, 0.928, -14.195], [-4.8, 3.248, -14.175], [-0.154, 3.265, -14.173], [-9.372, -1.228, -14.176], [-6.901, 0.966, -14.174], [-2.479, 3.123, -12.492], [-9.218, 0.961, -12.46], [-7.053, -1.21, -12.451], [-0.236, 1.072, -12.415], [-4.706, 1.057, -12.417], [-3.764, 2.184, -10.547], [-1.259, 2.176, -10.539], [-2.516, 0.0, -10.539], [-7.573, 0.005, -10.542], [-10.094, -0.019, -10.538], [-8.782, 2.189, -10.545], [-6.251, 2.152, -10.53], [-5.06, -0.038, -10.506], [-11.291, 2.142, -10.5], [-2.513, 2.892, -10.052], [-1.252, 0.711, -10.054], [-3.769, 0.719, -10.053], [-7.539, 2.892, -10.051], [-8.812, 0.717, -10.051], [-10.048, -1.459, -10.038], [-6.302, 0.714, -10.035], [-0.003, 2.894, -10.028], [-5.018, 2.897, -10.025], [-2.509, 2.91, -8.475], [-7.548, -1.451, -8.475], [-3.773, 0.733, -8.472], [-1.244, 0.727, -8.47], [-8.814, 0.731, -8.478], [-10.059, -1.453, -8.469], [-0.002, 2.9, -8.467], [-6.294, 0.727, -8.464], [-5.026, 2.908, -8.466], [-1.253, 3.633, -7.961], [-8.809, -0.721, -7.964], [-2.507, 1.454, -7.971], [-7.551, 1.454, -7.968], [-3.768, -0.724, -7.967], [-5.031, 1.456, -7.96], [-11.319, -0.728, -7.957], [-10.071, 1.452, -7.97], [-6.292, -0.73, -7.965], [-8.813, -0.724, -6.415], [-1.258, 3.632, -6.412], [-5.038, 1.449, -6.415], [-2.523, 1.455, -6.42], [-7.563, 1.457, -6.418], [-3.769, 3.636, -6.417], [-0.002, 1.452, -6.414], [-10.074, 1.454, -6.424], [-6.296, -0.728, -6.42], [-10.074, 0.003, -5.907], [-1.262, 2.176, -5.906], [-6.298, 2.181, -5.912], [-2.514, 0.003, -5.902], [-3.781, 2.181, -5.905], [-7.553, 0.002, -5.909], [-5.036, -0.006, -5.91], [0.0, 4.362, -5.905], [-8.82, 2.181, -5.904], [-7.551, 0.005, -4.37], [-3.771, 2.176, -4.364], [-10.07, 0.004, -4.366], [-11.323, -2.176, -4.368], [-8.808, 2.18, -4.364], [-2.514, 0.0, -4.36], [-1.253, 2.18, -4.365], [-5.034, -0.0, -4.37], [-6.292, 2.182, -4.37], [-5.03, 2.906, -3.856], [-2.513, 2.905, -3.854], [-3.776, 0.723, -3.854], [0.003, 2.914, -3.854], [-1.253, 0.726, -3.855], [-8.809, 0.726, -3.853], [-10.065, -1.449, -3.855], [-6.292, 0.729, -3.855], [-7.55, -1.448, -3.857], [-5.036, 2.907, -2.313], [-2.518, 2.907, -2.313], [-3.777, 0.727, -2.313], [0.0, 2.907, -2.313], [-1.259, 0.727, -2.313], [-8.812, 0.727, -2.313], [-10.071, -1.454, -2.313], [-6.294, 0.727, -2.313], [-7.553, -1.454, -2.313], [-3.777, -0.727, -1.799], [-1.259, 3.634, -1.799], [-2.518, 1.454, -1.799], [-10.071, 1.454, -1.799], [0.0, 1.454, -1.799], [-7.553, 1.454, -1.799], [-8.812, -0.727, -1.799], [-5.036, 1.454, -1.799], [-6.294, -0.727, -1.799], [-3.777, -0.727, -0.257], [-1.259, 3.634, -0.257], [-2.518, 1.454, -0.257], [-10.071, 1.454, -0.257], [0.0, 1.454, -0.257], [-7.553, 1.454, -0.257], [-8.812, -0.727, -0.257], [-5.036, 1.454, -0.257], [-6.294, -0.727, -0.257], [-2.518, 0.0, 0.257], [0.0, 4.361, 0.257], [-1.259, 2.18, 0.257], [-8.812, 2.18, 0.257], [-10.071, 0.0, 0.257], [-6.294, 2.18, 0.257], [-7.553, 0.0, 0.257], [-3.777, 2.18, 0.257], [-5.036, 0.0, 0.257], [-2.518, 0.0, 1.799], [0.0, 4.361, 1.799], [-1.259, 2.18, 1.799], [-8.812, 2.18, 1.799], [-10.071, 0.0, 1.799], [-6.294, 2.18, 1.799], [-7.553, 0.0, 1.799], [-3.777, 2.18, 1.799], [-5.036, 0.0, 1.799], [-1.259, 0.727, 2.313], [-10.071, -1.454, 2.313], [0.0, 2.907, 2.313], [-7.553, -1.454, 2.313], [-8.812, 0.727, 2.313], [-5.036, 2.907, 2.313], [-6.294, 0.727, 2.313], [-2.518, 2.907, 2.313], [-3.777, 0.727, 2.313], [-1.26, 0.728, 3.857], [-10.072, -1.454, 3.856], [0.002, 2.908, 3.858], [-7.556, -1.454, 3.859], [-8.812, 0.723, 3.858], [-5.044, 2.913, 3.856], [-6.295, 0.728, 3.854], [-2.522, 2.906, 3.853], [-3.778, 0.732, 3.856], [-10.067, 1.456, 4.37], [-2.516, 1.454, 4.373], [-1.263, 3.631, 4.367], [-3.781, -0.725, 4.364], [-5.039, 1.46, 4.364], [-11.329, -0.726, 4.374], [-6.301, -0.722, 4.37], [-7.553, 1.451, 4.369], [-8.814, -0.73, 4.371], [-10.073, 1.449, 5.913], [-3.786, 3.627, 5.908], [-0.0, 1.452, 5.918], [-5.043, 1.452, 5.906], [-1.261, 3.631, 5.915], [-2.515, 1.444, 5.918], [-6.296, -0.737, 5.914], [-8.813, -0.723, 5.915], [-7.568, 1.445, 5.917], [-10.068, 0.001, 6.416], [-11.336, 2.177, 6.416], [-5.044, 0.001, 6.41], [-3.773, 2.171, 6.41], [-1.254, 2.178, 6.421], [-8.822, 2.184, 6.422], [-6.305, 2.168, 6.418], [-7.55, -0.009, 6.423], [-2.531, -0.011, 6.419], [-10.063, 0.003, 7.974], [-5.048, 0.004, 7.972], [-0.022, 0.001, 7.983], [-3.77, 2.185, 7.982], [-1.254, 2.183, 7.996], [-2.529, 0.008, 7.995], [-7.559, 0.01, 8.001], [-8.815, 2.186, 8.005], [-6.3, 2.182, 8.001], [-5.015, 2.936, 8.443], [-10.113, -1.426, 8.448], [-11.297, 0.743, 8.472], [-2.496, 2.894, 8.478], [-3.811, 0.742, 8.474], [-6.302, 0.718, 8.486], [-1.288, 0.712, 8.487], [-7.559, 2.901, 8.483], [-8.81, 0.719, 8.487], [-5.283, 1.828, 10.361], [-9.73, 1.848, 10.364], [-0.756, 1.924, 10.389], [-2.932, -0.246, 10.397], [-7.519, -0.224, 10.441], [-0.613, 4.102, 12.098], [-5.197, -0.374, 12.106], [-9.844, -0.353, 12.109], [-3.075, 1.935, 12.102], [-7.496, 1.964, 12.136], [-9.766, 1.879, 13.901], [-7.51, -0.283, 13.927], [-2.966, -0.286, 13.901], [-0.729, 1.894, 13.896], [-5.25, 1.875, 13.906], [-0.71, 4.068, 16.118], [-9.782, -0.295, 16.121], [-5.236, -0.296, 16.124], [-2.976, 1.888, 16.121], [-7.51, 1.888, 16.13], [-2.969, -0.291, 17.874], [-0.716, 1.889, 17.874], [-7.511, -0.29, 17.872], [-5.24, 1.889, 17.873], [-9.777, 1.89, 17.873], [-0.708, 4.064, 19.638], [-9.78, -0.293, 19.636], [-5.237, -0.292, 19.634], [-2.976, 1.883, 19.637], [-7.508, 1.885, 19.626], [-2.962, -0.305, 21.855], [-0.725, 1.877, 21.859], [-7.507, -0.304, 21.834], [-5.252, 1.897, 21.851], [-9.76, 1.893, 21.854]]}, "structure_relaxed_in_r2scan": {"lattice_angstrom": [[0.0, 4.361, 0.0], [-11.33, -2.18, 0.0], [-5.018, 0.862, 37.942]], "species": ["Cu", "Cu", "Cu", "Cu", "Cu", "Zr", "Zr", "Zr", "Zr", "Zr", "C", "C", "C", "C", "C", "C", "C", "C", "C", "C", "C", "C", "C", "C", "C", "C", "C", "C", "C", "C", "C", "C", "C", "C", "C", "C", "C", "C", "C", "C", "C", "C", "C", "C", "C", "C", "C", "C", "C", "C", "C", "C", "C", "C", "C", "C", "C", "C", "C", "C", "C", "C", "C", "C", "C", "C", "C", "C", "C", "C", "C", "C", "C", "C", "C", "C", "C", "C", "C", "C", "C", "C", "C", "C", "C", "C", "C", "C", "C", "C", "C", "C", "C", "C", "C", "C", "C", "C", "C", "C", "C", "C", "C", "C", "C", "C", "C", "C", "C", "C", "C", "C", "C", "C", "C", "C", "C", "C", "C", "C", "C", "C", "C", "C", "C", "C", "C", "C", "C", "C", "C", "C", "C", "C", "C", "C", "C", "C", "C", "C", "C", "C", "C", "C", "C", "C", "C", "C", "C", "C", "C", "C", "C", "C", "C", "C", "C", "C", "C", "C", "C", "C", "C", "C", "C", "C", "C", "C", "C", "C", "C", "C", "C", "C", "C", "C", "C", "C", "C", "C", "C", "C", "C", "C", "C", "C", "C", "C", "C", "C", "Zr", "Zr", "Zr", "Zr", "Zr", "Cu", "Cu", "Cu", "Cu", "Cu", "Zr", "Zr", "Zr", "Zr", "Zr", "Zr", "Zr", "Zr", "Zr", "Zr", "Cu", "Cu", "Cu", "Cu", "Cu", "Zr", "Zr", "Zr", "Zr", "Zr", "Zr", "Zr", "Zr", "Zr", "Zr"], "cartesian_positions_angstrom": [[-2.514, 0.966, -14.294], [-4.836, 3.25, -14.208], [-0.187, 3.246, -14.212], [-9.363, -1.159, -14.153], [-6.985, 1.014, -14.146], [-2.511, 3.166, -12.548], [-9.339, 1.011, -12.407], [-7.023, -1.171, -12.411], [-0.362, 1.062, -12.457], [-4.66, 1.061, -12.445], [-3.779, 2.187, -10.55], [-1.256, 2.184, -10.552], [-2.52, 0.012, -10.544], [-7.579, 0.006, -10.512], [-10.101, -0.034, -10.523], [-8.785, 2.188, -10.51], [-6.263, 2.147, -10.524], [-5.088, -0.036, -10.521], [-11.28, 2.144, -10.523], [-2.516, 2.902, -10.074], [-1.254, 0.719, -10.075], [-3.783, 0.721, -10.071], [-7.546, 2.893, -10.036], [-8.817, 0.713, -10.036], [-10.054, -1.467, -10.029], [-6.313, 0.715, -10.029], [-0.001, 2.896, -10.04], [-5.036, 2.897, -10.038], [-2.518, 2.912, -8.486], [-7.546, -1.454, -8.464], [-3.785, 0.728, -8.487], [-1.25, 0.726, -8.49], [-8.825, 0.727, -8.463], [-10.066, -1.457, -8.467], [-0.003, 2.905, -8.474], [-6.304, 0.727, -8.467], [-5.035, 2.905, -8.472], [-1.258, 3.634, -7.98], [-8.813, -0.73, -7.967], [-2.516, 1.454, -7.994], [-7.557, 1.452, -7.965], [-3.778, -0.727, -7.98], [-5.04, 1.452, -7.97], [-11.327, -0.727, -7.97], [-10.077, 1.454, -7.962], [-6.294, -0.724, -7.966], [-8.813, -0.728, -6.42], [-1.263, 3.633, -6.428], [-5.036, 1.452, -6.423], [-2.519, 1.453, -6.433], [-7.56, 1.453, -6.418], [-3.774, 3.633, -6.428], [-0.002, 1.452, -6.424], [-10.074, 1.451, -6.419], [-6.297, -0.729, -6.422], [-10.072, -0.002, -5.91], [-1.261, 2.179, -5.917], [-6.297, 2.179, -5.912], [-2.519, 0.0, -5.917], [-3.776, 2.179, -5.917], [-7.556, -0.001, -5.91], [-5.036, -0.003, -5.916], [-0.004, 4.359, -5.912], [-8.817, 2.18, -5.907], [-7.555, 0.0, -4.369], [-3.777, 2.178, -4.371], [-10.073, -0.001, -4.369], [-11.331, -2.181, -4.369], [-8.814, 2.18, -4.367], [-2.518, -0.0, -4.372], [-1.26, 2.18, -4.371], [-5.037, -0.002, -4.372], [-6.296, 2.179, -4.37], [-5.037, 2.906, -3.856], [-2.52, 2.907, -3.856], [-3.778, 0.723, -3.856], [-0.002, 2.907, -3.854], [-1.26, 0.726, -3.856], [-8.814, 0.726, -3.853], [-10.072, -1.453, -3.853], [-6.295, 0.726, -3.854], [-7.555, -1.454, -3.853], [-5.036, 2.907, -2.313], [-2.518, 2.907, -2.313], [-3.777, 0.727, -2.313], [0.0, 2.907, -2.313], [-1.259, 0.727, -2.313], [-8.812, 0.727, -2.313], [-10.071, -1.454, -2.313], [-6.294, 0.727, -2.313], [-7.553, -1.454, -2.313], [-3.777, -0.727, -1.799], [-1.259, 3.634, -1.799], [-2.518, 1.454, -1.799], [-10.071, 1.454, -1.799], [0.0, 1.454, -1.799], [-7.553, 1.454, -1.799], [-8.812, -0.727, -1.799], [-5.036, 1.454, -1.799], [-6.294, -0.727, -1.799], [-3.777, -0.727, -0.257], [-1.259, 3.634, -0.257], [-2.518, 1.454, -0.257], [-10.071, 1.454, -0.257], [0.0, 1.454, -0.257], [-7.553, 1.454, -0.257], [-8.812, -0.727, -0.257], [-5.036, 1.454, -0.257], [-6.294, -0.727, -0.257], [-2.518, 0.0, 0.257], [0.0, 4.361, 0.257], [-1.259, 2.18, 0.257], [-8.812, 2.18, 0.257], [-10.071, 0.0, 0.257], [-6.294, 2.18, 0.257], [-7.553, 0.0, 0.257], [-3.777, 2.18, 0.257], [-5.036, 0.0, 0.257], [-2.518, 0.0, 1.799], [0.0, 4.361, 1.799], [-1.259, 2.18, 1.799], [-8.812, 2.18, 1.799], [-10.071, 0.0, 1.799], [-6.294, 2.18, 1.799], [-7.553, 0.0, 1.799], [-3.777, 2.18, 1.799], [-5.036, 0.0, 1.799], [-1.259, 0.727, 2.313], [-10.071, -1.454, 2.313], [0.0, 2.907, 2.313], [-7.553, -1.454, 2.313], [-8.812, 0.727, 2.313], [-5.036, 2.907, 2.313], [-6.294, 0.727, 2.313], [-2.518, 2.907, 2.313], [-3.777, 0.727, 2.313], [-1.258, 0.727, 3.852], [-10.07, -1.453, 3.855], [0.001, 2.908, 3.853], [-7.551, -1.454, 3.858], [-8.813, 0.726, 3.859], [-5.033, 2.907, 3.855], [-6.294, 0.728, 3.86], [-2.516, 2.905, 3.853], [-3.777, 0.725, 3.854], [-10.07, 1.456, 4.368], [-2.515, 1.451, 4.363], [-1.26, 3.634, 4.362], [-3.774, -0.727, 4.365], [-5.034, 1.455, 4.368], [-11.329, -0.725, 4.362], [-6.294, -0.728, 4.37], [-7.554, 1.453, 4.374], [-8.809, -0.729, 4.371], [-10.072, 1.455, 5.913], [-3.78, 3.635, 5.908], [0.005, 1.453, 5.904], [-5.03, 1.457, 5.914], [-1.258, 3.635, 5.909], [-2.516, 1.456, 5.91], [-6.293, -0.724, 5.923], [-8.811, -0.724, 5.923], [-7.552, 1.454, 5.935], [-10.068, 0.003, 6.417], [-11.336, 2.183, 6.409], [-5.037, 0.004, 6.418], [-3.767, 2.184, 6.412], [-1.247, 2.18, 6.407], [-8.819, 2.182, 6.431], [-6.285, 2.182, 6.431], [-7.552, -0.002, 6.431], [-2.526, -0.0, 6.408], [-10.069, 0.008, 7.984], [-5.035, 0.007, 7.984], [-0.016, 0.01, 7.972], [-3.755, 2.19, 7.974], [-1.25, 2.192, 7.98], [-2.523, 0.012, 7.981], [-7.552, 0.006, 8.018], [-8.814, 2.187, 8.017], [-6.289, 2.187, 8.017], [-4.982, 2.939, 8.464], [-10.12, -1.421, 8.467], [-11.297, 0.759, 8.468], [-2.488, 2.899, 8.456], [-3.806, 0.757, 8.47], [-6.289, 0.721, 8.495], [-1.284, 0.717, 8.456], [-7.552, 2.896, 8.489], [-8.814, 0.721, 8.495], [-5.394, 1.841, 10.393], [-9.694, 1.846, 10.394], [-0.722, 1.894, 10.352], [-3.036, -0.283, 10.357], [-7.546, -0.26, 10.492], [-0.682, 4.069, 12.096], [-5.214, -0.345, 12.153], [-9.863, -0.343, 12.153], [-3.065, 1.888, 12.091], [-7.542, 1.938, 12.236], [-9.816, 1.876, 13.963], [-7.532, -0.291, 13.99], [-2.991, -0.294, 13.938], [-0.749, 1.888, 13.939], [-5.252, 1.875, 13.964], [-0.735, 4.064, 16.166], [-9.807, -0.297, 16.169], [-5.258, -0.299, 16.171], [-2.998, 1.883, 16.165], [-7.531, 1.884, 16.174], [-2.989, -0.297, 17.938], [-0.742, 1.883, 17.939], [-7.531, -0.297, 17.938], [-5.268, 1.882, 17.939], [-9.793, 1.884, 17.938], [-0.733, 4.064, 19.713], [-9.802, -0.296, 19.708], [-5.254, -0.297, 19.708], [-2.997, 1.884, 19.714], [-7.53, 1.883, 19.706], [-2.984, -0.301, 21.942], [-0.741, 1.88, 21.941], [-7.529, -0.304, 21.891], [-5.247, 1.89, 21.915], [-9.811, 1.892, 21.919]]}}, {"contact_face": "(103)", "contact_strains_percent": [4.2, -0.3], "area_angstrom2": 49.4, "formula": "C180Cu11Zr25", "electron_barrier_eV": 3.97, "hole_barrier_eV": 1.33, "interface_energy_J_per_m2": 2.31, "k_mesh": [4, 4, 1], "largest_force_eV_per_angstrom": 0.282, "relaxation_settled": true, "thickest_mixed_layer_angstrom": 0.0, "contact_atoms": 36, "contact_atoms_over_3.6_angstrom_from_the_semiconductors": 24, "structure_from_the_learned_potential": {"lattice_angstrom": [[-1.259, 6.541, 0.0], [-7.553, 0.0, 0.0], [3.676, -1.152, 35.047]], "species": ["Zr", "Zr", "Cu", "Zr", "Zr", "Cu", "Cu", "Cu", "Zr", "Zr", "Zr", "Zr", "C", "C", "C", "C", "C", "C", "C", "C", "C", "C", "C", "C", "C", "C", "C", "C", "C", "C", "C", "C", "C", "C", "C", "C", "C", "C", "C", "C", "C", "C", "C", "C", "C", "C", "C", "C", "C", "C", "C", "C", "C", "C", "C", "C", "C", "C", "C", "C", "C", "C", "C", "C", "C", "C", "C", "C", "C", "C", "C", "C", "C", "C", "C", "C", "C", "C", "C", "C", "C", "C", "C", "C", "C", "C", "C", "C", "C", "C", "C", "C", "C", "C", "C", "C", "C", "C", "C", "C", "C", "C", "C", "C", "C", "C", "C", "C", "C", "C", "C", "C", "C", "C", "C", "C", "C", "C", "C", "C", "C", "C", "C", "C", "C", "C", "C", "C", "C", "C", "C", "C", "C", "C", "C", "C", "C", "C", "C", "C", "C", "C", "C", "C", "C", "C", "C", "C", "C", "C", "C", "C", "C", "C", "C", "C", "C", "C", "C", "C", "C", "C", "C", "C", "C", "C", "C", "C", "C", "C", "C", "C", "C", "C", "C", "C", "C", "C", "C", "C", "C", "C", "C", "C", "C", "C", "C", "C", "C", "C", "C", "C", "Zr", "Zr", "Zr", "Zr", "Zr", "Cu", "Cu", "Cu", "Zr", "Zr", "Zr", "Zr", "Zr", "Zr", "Cu", "Cu", "Zr", "Zr", "Zr", "Zr", "Cu", "Cu", "Zr", "Zr"], "cartesian_positions_angstrom": [[-4.658, 0.755, -14.969], [-5.344, 4.104, -14.996], [-7.156, 1.91, -14.833], [-2.386, 2.934, -14.858], [-2.944, 6.272, -14.848], [-7.99, 5.033, -14.707], [-2.472, 4.638, -12.732], [-1.86, 1.27, -12.521], [-7.665, 3.316, -12.494], [-6.646, 0.194, -12.48], [-4.577, 2.72, -12.45], [-4.972, 5.816, -12.344], [-6.296, 2.173, -10.572], [-2.507, 4.363, -10.562], [-1.261, 2.173, -10.56], [-5.024, 4.341, -10.53], [-6.314, 6.532, -10.526], [-2.51, 0.017, -10.525], [-7.551, 4.391, -10.519], [-3.769, 2.167, -10.47], [-1.27, 6.537, -10.471], [-7.558, 2.906, -10.077], [-3.76, 5.084, -10.067], [-2.51, 2.909, -10.065], [-6.297, 0.724, -10.042], [-1.256, 0.73, -10.044], [-5.037, 2.904, -10.04], [-6.297, 5.077, -10.032], [-3.776, 0.726, -10.038], [-1.26, 5.09, -10.035], [-7.551, 2.91, -8.486], [-2.51, 2.908, -8.478], [-3.772, 5.087, -8.473], [-6.287, 5.081, -8.463], [-1.262, 0.734, -8.476], [-6.289, 0.726, -8.467], [-5.04, 2.9, -8.47], [-1.26, 5.084, -8.467], [-3.779, 0.716, -8.464], [-6.296, 3.629, -7.965], [-7.552, 1.454, -7.973], [-5.033, 1.448, -7.96], [-1.257, 3.633, -7.97], [-2.518, 1.451, -7.964], [-2.518, 5.816, -7.964], [-7.549, 5.812, -7.962], [-3.775, 3.63, -7.971], [-5.032, 5.81, -7.961], [-6.298, 3.634, -6.42], [-7.553, 1.452, -6.421], [-5.032, 1.452, -6.416], [-2.517, 5.816, -6.417], [-1.255, 3.634, -6.423], [-2.523, 1.462, -6.417], [-7.558, 5.816, -6.417], [-3.774, 3.633, -6.422], [-5.032, 5.81, -6.412], [-2.518, 4.358, -5.91], [-7.552, 4.361, -5.907], [-1.257, 2.183, -5.905], [-6.297, 6.538, -5.905], [-0.002, 0.0, -5.906], [-5.035, 4.351, -5.91], [-6.294, 2.182, -5.904], [-3.774, 6.546, -5.904], [-3.78, 2.186, -5.899], [-7.549, 4.358, -4.364], [-1.261, 2.175, -4.363], [-2.52, 4.36, -4.365], [-6.293, 6.538, -4.365], [-2.521, 0.003, -4.364], [-5.038, 4.355, -4.37], [-6.293, 2.18, -4.363], [0.004, 0.001, -4.366], [-3.777, 2.177, -4.362], [-5.033, 2.904, -3.851], [-6.291, 5.085, -3.853], [-6.29, 0.727, -3.85], [-2.519, 2.905, -3.853], [-3.782, 5.089, -3.858], [-3.779, 0.725, -3.849], [-7.555, 2.903, -3.856], [-1.258, 5.085, -3.855], [-1.259, 0.722, -3.854], [-5.036, 2.907, -2.313], [-6.294, 5.088, -2.313], [-6.294, 0.727, -2.313], [-2.518, 2.907, -2.313], [-3.777, 5.088, -2.313], [-3.777, 0.727, -2.313], [-7.553, 2.907, -2.313], [-1.259, 5.088, -2.313], [-1.259, 0.727, -2.313], [-3.777, 3.634, -1.799], [-5.036, 5.814, -1.799], [-5.036, 1.454, -1.799], [-1.259, 3.634, -1.799], [-2.518, 5.814, -1.799], [-2.518, 1.454, -1.799], [-6.294, 3.634, -1.799], [-7.553, 5.814, -1.799], [-7.553, 1.454, -1.799], [-3.777, 3.634, -0.257], [-5.036, 5.814, -0.257], [-5.036, 1.454, -0.257], [-1.259, 3.634, -0.257], [-2.518, 5.814, -0.257], [-2.518, 1.454, -0.257], [-6.294, 3.634, -0.257], [-7.553, 5.814, -0.257], [-7.553, 1.454, -0.257], [-2.518, 4.361, 0.257], [-3.777, 6.541, 0.257], [-3.777, 2.18, 0.257], [-7.553, 4.361, 0.257], [-1.259, 6.541, 0.257], [-1.259, 2.18, 0.257], [-5.036, 4.361, 0.257], [-6.294, 6.541, 0.257], [-6.294, 2.18, 0.257], [-2.518, 4.361, 1.799], [-3.777, 6.541, 1.799], [-3.777, 2.18, 1.799], [-7.553, 4.361, 1.799], [-1.259, 6.541, 1.799], [-1.259, 2.18, 1.799], [-5.036, 4.361, 1.799], [-6.294, 6.541, 1.799], [-6.294, 2.18, 1.799], [-1.259, 5.088, 2.313], [-1.259, 0.727, 2.313], [-2.518, 2.907, 2.313], [-6.294, 5.088, 2.313], [-6.294, 0.727, 2.313], [-7.553, 2.907, 2.313], [-3.777, 5.088, 2.313], [-3.777, 0.727, 2.313], [-5.036, 2.907, 2.313], [-1.256, 5.092, 3.855], [-1.258, 0.726, 3.854], [-2.519, 2.908, 3.855], [-6.291, 5.093, 3.853], [-6.295, 0.728, 3.86], [-7.553, 2.911, 3.85], [-3.778, 5.09, 3.858], [-3.775, 0.725, 3.856], [-5.041, 2.91, 3.855], [-2.515, 5.814, 4.364], [-2.516, 1.455, 4.365], [-7.556, 1.463, 4.36], [-5.036, 5.813, 4.376], [-7.547, 5.814, 4.37], [-1.257, 3.637, 4.36], [-3.782, 3.633, 4.368], [-5.033, 1.456, 4.372], [-6.3, 3.641, 4.37], [-2.517, 5.812, 5.906], [-7.556, 1.453, 5.9], [-2.511, 1.46, 5.909], [-1.261, 3.632, 5.907], [-7.544, 5.818, 5.916], [-3.78, 3.621, 5.914], [-5.037, 5.807, 5.925], [-5.036, 1.453, 5.92], [-6.303, 3.635, 5.92], [-2.523, 4.35, 6.409], [-8.803, 6.544, 6.403], [-1.257, 2.184, 6.419], [-6.305, 2.18, 6.415], [-3.77, 6.54, 6.408], [-3.771, 2.172, 6.426], [-7.562, 4.37, 6.42], [-5.045, 4.349, 6.425], [-6.287, 6.544, 6.428], [-7.545, 0.012, 7.963], [-2.535, 4.354, 7.978], [-2.514, -0.005, 7.976], [-6.289, 2.187, 7.982], [-1.265, 2.195, 8.001], [-3.758, 2.172, 8.002], [-7.567, 4.376, 8.008], [-5.046, 4.349, 8.015], [-5.025, 0.001, 8.012], [-1.231, 0.742, 8.459], [-1.308, 5.118, 8.453], [-3.792, 5.056, 8.462], [-3.739, 0.717, 8.464], [-5.032, 2.868, 8.473], [-7.567, 2.937, 8.478], [-2.513, 2.912, 8.492], [-6.287, 0.735, 8.487], [-6.306, 5.095, 8.539], [-3.154, 6.133, 10.353], [-7.464, 1.666, 10.426], [-8.021, 4.618, 10.482], [-5.033, 3.94, 10.485], [-4.75, 0.557, 10.469], [-2.535, 2.783, 10.688], [-4.871, 2.17, 12.706], [-5.435, 5.574, 12.764], [-2.219, 1.189, 12.916], [-2.798, 4.375, 12.936], [-6.834, 0.044, 13.002], [-7.34, 3.343, 13.125], [-4.324, 0.626, 15.218], [-4.935, 3.892, 15.235], [-7.636, 5.04, 15.333], [-6.983, 1.655, 15.316], [-2.66, 6.121, 15.498], [-1.994, 2.841, 15.547], [-6.415, 0.114, 17.608], [-7.046, 3.374, 17.598], [-2.051, 4.554, 17.78], [-1.468, 1.21, 17.851], [-4.734, 5.583, 17.866], [-4.12, 2.325, 17.868]]}, "structure_relaxed_in_r2scan": {"lattice_angstrom": [[-1.259, 6.541, 0.0], [-7.553, 0.0, 0.0], [3.966, -1.078, 35.011]], "species": ["Zr", "Zr", "Cu", "Zr", "Zr", "Cu", "Cu", "Cu", "Zr", "Zr", "Zr", "Zr", "C", "C", "C", "C", "C", "C", "C", "C", "C", "C", "C", "C", "C", "C", "C", "C", "C", "C", "C", "C", "C", "C", "C", "C", "C", "C", "C", "C", "C", "C", "C", "C", "C", "C", "C", "C", "C", "C", "C", "C", "C", "C", "C", "C", "C", "C", "C", "C", "C", "C", "C", "C", "C", "C", "C", "C", "C", "C", "C", "C", "C", "C", "C", "C", "C", "C", "C", "C", "C", "C", "C", "C", "C", "C", "C", "C", "C", "C", "C", "C", "C", "C", "C", "C", "C", "C", "C", "C", "C", "C", "C", "C", "C", "C", "C", "C", "C", "C", "C", "C", "C", "C", "C", "C", "C", "C", "C", "C", "C", "C", "C", "C", "C", "C", "C", "C", "C", "C", "C", "C", "C", "C", "C", "C", "C", "C", "C", "C", "C", "C", "C", "C", "C", "C", "C", "C", "C", "C", "C", "C", "C", "C", "C", "C", "C", "C", "C", "C", "C", "C", "C", "C", "C", "C", "C", "C", "C", "C", "C", "C", "C", "C", "C", "C", "C", "C", "C", "C", "C", "C", "C", "C", "C", "C", "C", "C", "C", "C", "C", "C", "Zr", "Zr", "Zr", "Zr", "Zr", "Cu", "Cu", "Cu", "Zr", "Zr", "Zr", "Zr", "Zr", "Zr", "Cu", "Cu", "Zr", "Zr", "Zr", "Zr", "Cu", "Cu", "Zr", "Zr"], "cartesian_positions_angstrom": [[-4.734, 0.716, -14.894], [-5.386, 4.058, -14.915], [-7.262, 1.83, -14.794], [-2.421, 2.853, -14.876], [-2.968, 6.161, -14.841], [-8.083, 4.858, -14.661], [-2.434, 4.543, -12.681], [-1.792, 1.281, -12.525], [-7.577, 3.252, -12.497], [-6.625, 0.101, -12.502], [-4.513, 2.687, -12.452], [-4.89, 5.811, -12.322], [-6.284, 2.172, -10.582], [-2.526, 4.356, -10.565], [-1.263, 2.17, -10.562], [-5.031, 4.338, -10.508], [-6.296, 6.521, -10.526], [-2.504, 0.021, -10.506], [-7.548, 4.396, -10.528], [-3.766, 2.156, -10.461], [-1.264, 6.534, -10.491], [-7.552, 2.905, -10.084], [-3.766, 5.081, -10.06], [-2.512, 2.903, -10.066], [-6.294, 0.722, -10.046], [-1.25, 0.729, -10.049], [-5.032, 2.894, -10.031], [-6.295, 5.077, -10.035], [-3.773, 0.724, -10.034], [-1.266, 5.085, -10.055], [-7.551, 2.909, -8.486], [-2.51, 2.904, -8.483], [-3.78, 5.09, -8.474], [-6.29, 5.081, -8.466], [-1.257, 0.728, -8.478], [-6.29, 0.725, -8.474], [-5.04, 2.902, -8.465], [-1.266, 5.079, -8.477], [-3.778, 0.716, -8.46], [-6.294, 3.632, -7.974], [-7.55, 1.455, -7.979], [-5.035, 1.447, -7.966], [-1.26, 3.629, -7.977], [-2.516, 1.449, -7.972], [-2.518, 5.812, -7.971], [-7.554, 5.808, -7.98], [-3.774, 3.631, -7.977], [-5.037, 5.81, -7.963], [-6.295, 3.627, -6.424], [-7.55, 1.452, -6.425], [-5.031, 1.45, -6.42], [-2.514, 5.816, -6.424], [-1.254, 3.63, -6.425], [-2.517, 1.45, -6.425], [-7.552, 5.813, -6.43], [-3.78, 3.629, -6.424], [-5.034, 5.814, -6.418], [-2.519, 4.359, -5.92], [-7.55, 4.359, -5.914], [-1.258, 2.176, -5.913], [-6.295, 6.538, -5.911], [0.003, -0.003, -5.912], [-5.037, 4.36, -5.914], [-6.291, 2.176, -5.913], [-3.772, 6.537, -5.911], [-3.773, 2.177, -5.912], [-7.549, 4.357, -4.369], [-1.257, 2.178, -4.37], [-2.514, 4.356, -4.371], [-6.292, 6.54, -4.368], [-2.516, -0.003, -4.368], [-5.035, 4.358, -4.371], [-6.289, 2.174, -4.37], [0.003, -0.001, -4.368], [-3.774, 2.176, -4.37], [-5.031, 2.904, -3.858], [-6.292, 5.086, -3.855], [-6.292, 0.722, -3.853], [-2.517, 2.9, -3.856], [-3.776, 5.082, -3.856], [-3.774, 0.725, -3.853], [-7.549, 2.9, -3.857], [-1.254, 5.086, -3.857], [-1.256, 0.726, -3.855], [-5.036, 2.907, -2.313], [-6.294, 5.088, -2.313], [-6.294, 0.727, -2.313], [-2.518, 2.907, -2.313], [-3.777, 5.088, -2.313], [-3.777, 0.727, -2.313], [-7.553, 2.907, -2.313], [-1.259, 5.088, -2.313], [-1.259, 0.727, -2.313], [-3.777, 3.634, -1.799], [-5.036, 5.814, -1.799], [-5.036, 1.454, -1.799], [-1.259, 3.634, -1.799], [-2.518, 5.814, -1.799], [-2.518, 1.454, -1.799], [-6.294, 3.634, -1.799], [-7.553, 5.814, -1.799], [-7.553, 1.454, -1.799], [-3.777, 3.634, -0.257], [-5.036, 5.814, -0.257], [-5.036, 1.454, -0.257], [-1.259, 3.634, -0.257], [-2.518, 5.814, -0.257], [-2.518, 1.454, -0.257], [-6.294, 3.634, -0.257], [-7.553, 5.814, -0.257], [-7.553, 1.454, -0.257], [-2.518, 4.361, 0.257], [-3.777, 6.541, 0.257], [-3.777, 2.18, 0.257], [-7.553, 4.361, 0.257], [-1.259, 6.541, 0.257], [-1.259, 2.18, 0.257], [-5.036, 4.361, 0.257], [-6.294, 6.541, 0.257], [-6.294, 2.18, 0.257], [-2.518, 4.361, 1.799], [-3.777, 6.541, 1.799], [-3.777, 2.18, 1.799], [-7.553, 4.361, 1.799], [-1.259, 6.541, 1.799], [-1.259, 2.18, 1.799], [-5.036, 4.361, 1.799], [-6.294, 6.541, 1.799], [-6.294, 2.18, 1.799], [-1.259, 5.088, 2.313], [-1.259, 0.727, 2.313], [-2.518, 2.907, 2.313], [-6.294, 5.088, 2.313], [-6.294, 0.727, 2.313], [-7.553, 2.907, 2.313], [-3.777, 5.088, 2.313], [-3.777, 0.727, 2.313], [-5.036, 2.907, 2.313], [-1.257, 5.088, 3.852], [-1.256, 0.727, 3.854], [-2.516, 2.906, 3.855], [-6.296, 5.087, 3.858], [-6.293, 0.724, 3.857], [-7.554, 2.908, 3.851], [-3.779, 5.087, 3.858], [-3.777, 0.724, 3.862], [-5.036, 2.908, 3.858], [-2.516, 5.812, 4.364], [-2.516, 1.452, 4.364], [-7.553, 1.457, 4.362], [-5.037, 5.811, 4.375], [-7.552, 5.813, 4.371], [-1.257, 3.636, 4.362], [-3.777, 3.631, 4.368], [-5.036, 1.453, 4.373], [-6.298, 3.634, 4.369], [-2.509, 5.807, 5.909], [-7.553, 1.458, 5.903], [-2.515, 1.452, 5.915], [-1.263, 3.635, 5.908], [-7.552, 5.817, 5.918], [-3.784, 3.628, 5.918], [-5.037, 5.809, 5.93], [-5.033, 1.449, 5.926], [-6.303, 3.628, 5.92], [-2.525, 4.349, 6.414], [-8.804, 6.549, 6.405], [-1.259, 2.186, 6.416], [-6.3, 2.176, 6.421], [-3.761, 6.531, 6.403], [-3.772, 2.176, 6.43], [-7.56, 4.369, 6.427], [-5.052, 4.353, 6.424], [-6.292, 6.536, 6.426], [-7.542, 0.012, 7.963], [-2.533, 4.349, 7.978], [-2.515, -0.009, 7.968], [-6.292, 2.185, 7.982], [-1.265, 2.198, 7.99], [-3.76, 2.173, 8.02], [-7.575, 4.375, 8.004], [-5.055, 4.339, 8.012], [-5.024, -0.003, 8.008], [-1.222, 0.753, 8.44], [-1.313, 5.122, 8.462], [-3.799, 5.043, 8.441], [-3.728, 0.713, 8.455], [-5.044, 2.865, 8.487], [-7.563, 2.934, 8.474], [-2.509, 2.912, 8.498], [-6.287, 0.738, 8.484], [-6.313, 5.09, 8.537], [-3.133, 6.144, 10.238], [-7.415, 1.672, 10.414], [-8.077, 4.543, 10.505], [-5.067, 3.949, 10.545], [-4.777, 0.466, 10.456], [-2.583, 2.712, 10.638], [-4.731, 2.112, 12.611], [-5.302, 5.655, 12.743], [-2.11, 1.207, 12.925], [-2.717, 4.358, 12.946], [-6.74, -0.005, 12.945], [-7.205, 3.294, 13.096], [-4.177, 0.634, 15.227], [-4.792, 3.866, 15.23], [-7.499, 5.037, 15.286], [-6.873, 1.595, 15.293], [-2.522, 6.123, 15.493], [-1.837, 2.858, 15.509], [-6.215, 0.055, 17.606], [-6.841, 3.35, 17.591], [-1.845, 4.528, 17.767], [-1.224, 1.236, 17.856], [-4.523, 5.573, 17.843], [-3.887, 2.291, 17.846]]}}, {"contact_face": "(103)", "contact_strains_percent": [4.2, -0.3], "area_angstrom2": 49.4, "formula": "C163Cu10Zr24", "electron_barrier_eV": 3.98, "hole_barrier_eV": 1.32, "interface_energy_J_per_m2": 2.25, "k_mesh": [4, 4, 1], "largest_force_eV_per_angstrom": 0.331, "relaxation_settled": true, "thickest_mixed_layer_angstrom": 1.1, "contact_atoms": 34, "contact_atoms_over_3.6_angstrom_from_the_semiconductors": 21, "structure_from_the_learned_potential": {"lattice_angstrom": [[-1.259, 6.541, 0.0], [-7.553, 0.0, 0.0], [-3.576, 2.537, 32.869]], "species": ["Zr", "Zr", "Zr", "Cu", "Cu", "Zr", "C", "Zr", "Zr", "Zr", "Zr", "C", "C", "C", "C", "C", "C", "C", "C", "C", "C", "C", "C", "C", "C", "C", "C", "C", "C", "C", "C", "C", "C", "C", "C", "C", "C", "C", "C", "C", "C", "C", "C", "C", "C", "C", "C", "C", "C", "C", "C", "C", "C", "C", "C", "C", "C", "C", "C", "C", "C", "C", "C", "C", "C", "C", "C", "C", "C", "C", "C", "C", "C", "C", "C", "C", "C", "C", "C", "C", "C", "C", "C", "C", "C", "C", "C", "C", "C", "C", "C", "C", "C", "C", "C", "C", "C", "C", "C", "C", "C", "C", "C", "C", "C", "C", "C", "C", "C", "C", "C", "C", "C", "C", "C", "C", "C", "C", "C", "C", "C", "C", "C", "C", "C", "C", "C", "C", "C", "C", "C", "C", "C", "C", "C", "C", "C", "C", "C", "C", "C", "C", "C", "C", "C", "C", "C", "C", "C", "C", "C", "C", "C", "C", "C", "C", "C", "C", "C", "C", "C", "C", "C", "C", "C", "C", "C", "C", "C", "C", "C", "C", "C", "Zr", "Zr", "Zr", "Cu", "Zr", "Cu", "Cu", "Cu", "Zr", "Zr", "Zr", "Zr", "Zr", "Zr", "Cu", "Cu", "Zr", "Zr", "Zr", "Zr", "Cu", "Cu", "Zr", "Zr"], "cartesian_positions_angstrom": [[-1.76, 5.971, -12.914], [-1.156, 2.672, -12.831], [-3.526, 0.29, -12.91], [-6.157, 1.478, -12.842], [-6.761, 4.658, -12.698], [-4.086, 3.519, -12.662], [-4.708, 1.606, -11.422], [-6.826, 6.338, -10.414], [-2.659, 1.455, -10.349], [-6.193, 3.041, -10.34], [-2.437, 4.628, -10.259], [-6.303, 0.769, -8.5], [-6.281, 5.058, -8.513], [-1.283, 0.71, -8.496], [-7.56, 2.899, -8.478], [-3.805, 0.708, -8.487], [-2.523, 2.912, -8.484], [-3.777, 5.078, -8.449], [-1.234, 5.103, -8.469], [-5.021, 2.913, -8.438], [-7.571, 1.453, -8.018], [-7.552, 5.819, -8.017], [-1.245, 3.632, -8.005], [-5.032, 5.799, -8.01], [-5.041, 1.463, -7.989], [-6.294, 3.63, -7.98], [-2.52, 5.817, -7.988], [-3.779, 3.632, -7.973], [-2.527, 1.44, -7.979], [-7.543, 1.452, -6.427], [-5.029, 5.805, -6.428], [-7.538, 5.825, -6.425], [-1.25, 3.63, -6.418], [-6.295, 3.634, -6.417], [-5.031, 1.446, -6.414], [-2.521, 1.458, -6.415], [-3.763, 3.633, -6.402], [-2.507, 5.807, -6.406], [-1.248, 2.169, -5.914], [-7.551, 4.369, -5.912], [-1.253, 6.546, -5.918], [-3.778, 2.178, -5.901], [-5.027, 4.357, -5.906], [-5.022, -0.007, -5.91], [-6.286, 2.181, -5.905], [-3.774, 6.539, -5.914], [-2.507, 4.355, -5.901], [-7.556, 4.361, -4.366], [-3.771, 2.176, -4.358], [-1.256, 2.175, -4.368], [-6.291, 2.175, -4.358], [-5.032, -0.002, -4.365], [-5.033, 4.359, -4.365], [-2.51, 4.351, -4.362], [-1.253, 6.541, -4.37], [-2.511, -0.006, -4.368], [-5.03, 2.907, -3.85], [-6.294, 5.089, -3.849], [-6.292, 0.723, -3.854], [-2.512, 2.902, -3.847], [-3.769, 5.081, -3.855], [-3.769, 0.719, -3.852], [-7.55, 2.903, -3.852], [-1.259, 5.087, -3.85], [-1.256, 0.721, -3.854], [-5.036, 2.907, -2.313], [-6.294, 5.088, -2.313], [-6.294, 0.727, -2.313], [-2.518, 2.907, -2.313], [-3.777, 5.088, -2.313], [-3.777, 0.727, -2.313], [-7.553, 2.907, -2.313], [-1.259, 5.088, -2.313], [-1.259, 0.727, -2.313], [-3.777, 3.634, -1.799], [-5.036, 5.814, -1.799], [-5.036, 1.454, -1.799], [-1.259, 3.634, -1.799], [-2.518, 5.814, -1.799], [-2.518, 1.454, -1.799], [-6.294, 3.634, -1.799], [-7.553, 5.814, -1.799], [-7.553, 1.454, -1.799], [-3.777, 3.634, -0.257], [-5.036, 5.814, -0.257], [-5.036, 1.454, -0.257], [-1.259, 3.634, -0.257], [-2.518, 5.814, -0.257], [-2.518, 1.454, -0.257], [-6.294, 3.634, -0.257], [-7.553, 5.814, -0.257], [-7.553, 1.454, -0.257], [-2.518, 4.361, 0.257], [-3.777, 6.541, 0.257], [-3.777, 2.18, 0.257], [-7.553, 4.361, 0.257], [-1.259, 6.541, 0.257], [-1.259, 2.18, 0.257], [-5.036, 4.361, 0.257], [-6.294, 6.541, 0.257], [-6.294, 2.18, 0.257], [-2.518, 4.361, 1.799], [-3.777, 6.541, 1.799], [-3.777, 2.18, 1.799], [-7.553, 4.361, 1.799], [-1.259, 6.541, 1.799], [-1.259, 2.18, 1.799], [-5.036, 4.361, 1.799], [-6.294, 6.541, 1.799], [-6.294, 2.18, 1.799], [-1.259, 5.088, 2.313], [-1.259, 0.727, 2.313], [-2.518, 2.907, 2.313], [-6.294, 5.088, 2.313], [-6.294, 0.727, 2.313], [-7.553, 2.907, 2.313], [-3.777, 5.088, 2.313], [-3.777, 0.727, 2.313], [-5.036, 2.907, 2.313], [-1.258, 5.086, 3.853], [-1.257, 0.719, 3.852], [-2.52, 2.902, 3.855], [-6.296, 5.092, 3.849], [-6.292, 0.73, 3.85], [-7.554, 2.91, 3.851], [-3.774, 5.085, 3.851], [-3.778, 0.727, 3.852], [-5.037, 2.91, 3.851], [-7.555, 5.819, 4.361], [-2.512, 1.447, 4.366], [-1.263, 3.636, 4.363], [-2.515, 5.807, 4.369], [-7.553, 1.456, 4.356], [-3.779, 3.633, 4.368], [-6.294, 3.638, 4.369], [-5.034, 5.811, 4.365], [-5.036, 1.457, 4.367], [-2.519, 1.446, 5.908], [-7.558, 5.815, 5.905], [-7.549, 1.462, 5.896], [-1.259, 3.633, 5.908], [-5.033, 5.809, 5.909], [-3.775, 3.636, 5.912], [-2.517, 5.812, 5.915], [-6.298, 3.636, 5.916], [-5.034, 1.452, 5.913], [-7.553, 0.011, 6.403], [-1.258, 2.182, 6.411], [-6.295, 2.184, 6.413], [-7.561, 4.361, 6.419], [-3.766, 2.18, 6.417], [-3.782, 6.529, 6.424], [-5.035, 4.362, 6.419], [-5.035, -0.006, 6.423], [-2.516, 4.356, 6.422], [-0.006, 0.01, 7.968], [-3.766, 2.18, 7.984], [-1.265, 2.176, 7.99], [-6.293, 2.178, 7.985], [-7.553, 4.373, 7.998], [-5.028, 4.354, 8.001], [-2.531, -0.001, 8.007], [-6.296, 6.539, 8.001], [-2.528, 4.369, 8.032], [-5.017, 2.888, 8.407], [-1.278, 0.725, 8.414], [-1.261, 5.13, 8.465], [-6.308, 0.727, 8.484], [-6.289, 5.066, 8.487], [-3.778, 0.741, 8.492], [-3.781, 5.09, 8.514], [-2.511, 2.895, 8.5], [-7.556, 2.904, 8.51], [-1.39, 3.977, 10.378], [-6.241, 6.47, 10.379], [-5.809, 3.338, 10.397], [-3.093, 1.886, 10.468], [-0.369, 0.759, 10.427], [-3.759, 5.252, 10.7], [-1.662, 5.604, 12.644], [-0.869, 2.556, 12.687], [-3.629, 3.528, 12.806], [-2.922, 0.345, 12.81], [-6.581, 4.702, 12.948], [-5.922, 1.373, 12.97], [-1.482, 4.076, 15.11], [-0.836, 0.804, 15.108], [-6.995, 6.251, 15.252], [-6.384, 3.007, 15.195], [-4.404, 5.143, 15.399], [-3.786, 1.867, 15.417], [-6.905, 4.596, 17.511], [-6.255, 1.302, 17.49], [-3.691, 0.17, 17.747], [-4.369, 3.517, 17.72], [-2.286, 5.66, 17.766], [-1.672, 2.351, 17.721]]}, "structure_relaxed_in_r2scan": {"lattice_angstrom": [[-1.259, 6.541, 0.0], [-7.553, 0.0, 0.0], [-4.085, 2.591, 32.844]], "species": ["Zr", "Zr", "Zr", "Cu", "Cu", "Zr", "C", "Zr", "Zr", "Zr", "Zr", "C", "C", "C", "C", "C", "C", "C", "C", "C", "C", "C", "C", "C", "C", "C", "C", "C", "C", "C", "C", "C", "C", "C", "C", "C", "C", "C", "C", "C", "C", "C", "C", "C", "C", "C", "C", "C", "C", "C", "C", "C", "C", "C", "C", "C", "C", "C", "C", "C", "C", "C", "C", "C", "C", "C", "C", "C", "C", "C", "C", "C", "C", "C", "C", "C", "C", "C", "C", "C", "C", "C", "C", "C", "C", "C", "C", "C", "C", "C", "C", "C", "C", "C", "C", "C", "C", "C", "C", "C", "C", "C", "C", "C", "C", "C", "C", "C", "C", "C", "C", "C", "C", "C", "C", "C", "C", "C", "C", "C", "C", "C", "C", "C", "C", "C", "C", "C", "C", "C", "C", "C", "C", "C", "C", "C", "C", "C", "C", "C", "C", "C", "C", "C", "C", "C", "C", "C", "C", "C", "C", "C", "C", "C", "C", "C", "C", "C", "C", "C", "C", "C", "C", "C", "C", "C", "C", "C", "C", "C", "C", "C", "C", "Zr", "Zr", "Zr", "Cu", "Zr", "Cu", "Cu", "Cu", "Zr", "Zr", "Zr", "Zr", "Zr", "Zr", "Cu", "Cu", "Zr", "Zr", "Zr", "Zr", "Cu", "Cu", "Zr", "Zr"], "cartesian_positions_angstrom": [[-1.629, 5.795, -12.964], [-1.043, 2.543, -12.775], [-3.417, 0.113, -12.804], [-6.066, 1.376, -12.912], [-6.665, 4.505, -12.77], [-3.99, 3.363, -12.751], [-4.748, 1.509, -11.436], [-6.93, 6.271, -10.43], [-2.751, 1.619, -10.297], [-6.179, 2.968, -10.347], [-2.646, 5.069, -10.313], [-6.299, 0.776, -8.5], [-6.281, 5.061, -8.512], [-1.294, 0.709, -8.486], [-7.57, 2.896, -8.494], [-3.8, 0.719, -8.459], [-2.522, 2.955, -8.468], [-3.776, 5.078, -8.404], [-1.246, 5.11, -8.488], [-5.011, 2.918, -8.432], [-7.579, 1.454, -8.037], [-7.552, 5.825, -8.03], [-1.247, 3.649, -8.024], [-5.035, 5.805, -8.017], [-5.038, 1.468, -7.973], [-6.3, 3.629, -7.988], [-2.521, 5.825, -7.969], [-3.776, 3.64, -7.964], [-2.529, 1.458, -7.977], [-7.563, 1.445, -6.442], [-5.037, 5.81, -6.425], [-7.544, 5.824, -6.434], [-1.252, 3.638, -6.424], [-6.298, 3.629, -6.414], [-5.04, 1.448, -6.409], [-2.518, 1.462, -6.415], [-3.776, 3.633, -6.398], [-2.518, 5.814, -6.405], [-1.254, 2.182, -5.922], [-7.552, 4.368, -5.924], [-1.258, 6.541, -5.921], [-3.782, 2.178, -5.908], [-5.037, 4.361, -5.911], [-5.032, -0.003, -5.914], [-6.302, 2.173, -5.921], [-3.782, 6.544, -5.916], [-2.512, 4.36, -5.911], [-7.556, 4.368, -4.367], [-3.777, 2.181, -4.363], [-1.257, 2.18, -4.371], [-6.299, 2.182, -4.37], [-5.038, -0.001, -4.366], [-5.039, 4.364, -4.365], [-2.519, 4.356, -4.365], [-1.254, 6.544, -4.368], [-2.518, -0.001, -4.366], [-5.037, 2.909, -3.856], [-6.296, 5.089, -3.855], [-6.293, 0.73, -3.854], [-2.514, 2.902, -3.854], [-3.777, 5.086, -3.854], [-3.778, 0.727, -3.856], [-7.556, 2.911, -3.86], [-1.264, 5.09, -3.858], [-1.258, 0.727, -3.858], [-5.036, 2.907, -2.313], [-6.294, 5.088, -2.313], [-6.294, 0.727, -2.313], [-2.518, 2.907, -2.313], [-3.777, 5.088, -2.313], [-3.777, 0.727, -2.313], [-7.553, 2.907, -2.313], [-1.259, 5.088, -2.313], [-1.259, 0.727, -2.313], [-3.777, 3.634, -1.799], [-5.036, 5.814, -1.799], [-5.036, 1.454, -1.799], [-1.259, 3.634, -1.799], [-2.518, 5.814, -1.799], [-2.518, 1.454, -1.799], [-6.294, 3.634, -1.799], [-7.553, 5.814, -1.799], [-7.553, 1.454, -1.799], [-3.777, 3.634, -0.257], [-5.036, 5.814, -0.257], [-5.036, 1.454, -0.257], [-1.259, 3.634, -0.257], [-2.518, 5.814, -0.257], [-2.518, 1.454, -0.257], [-6.294, 3.634, -0.257], [-7.553, 5.814, -0.257], [-7.553, 1.454, -0.257], [-2.518, 4.361, 0.257], [-3.777, 6.541, 0.257], [-3.777, 2.18, 0.257], [-7.553, 4.361, 0.257], [-1.259, 6.541, 0.257], [-1.259, 2.18, 0.257], [-5.036, 4.361, 0.257], [-6.294, 6.541, 0.257], [-6.294, 2.18, 0.257], [-2.518, 4.361, 1.799], [-3.777, 6.541, 1.799], [-3.777, 2.18, 1.799], [-7.553, 4.361, 1.799], [-1.259, 6.541, 1.799], [-1.259, 2.18, 1.799], [-5.036, 4.361, 1.799], [-6.294, 6.541, 1.799], [-6.294, 2.18, 1.799], [-1.259, 5.088, 2.313], [-1.259, 0.727, 2.313], [-2.518, 2.907, 2.313], [-6.294, 5.088, 2.313], [-6.294, 0.727, 2.313], [-7.553, 2.907, 2.313], [-3.777, 5.088, 2.313], [-3.777, 0.727, 2.313], [-5.036, 2.907, 2.313], [-1.257, 5.087, 3.855], [-1.259, 0.724, 3.853], [-2.516, 2.904, 3.856], [-6.292, 5.091, 3.858], [-6.291, 0.733, 3.856], [-7.555, 2.907, 3.855], [-3.773, 5.084, 3.858], [-3.771, 0.725, 3.858], [-5.04, 2.908, 3.857], [-7.551, 5.818, 4.364], [-2.512, 1.451, 4.372], [-1.261, 3.636, 4.368], [-2.516, 5.812, 4.368], [-7.556, 1.453, 4.362], [-3.776, 3.629, 4.367], [-6.298, 3.637, 4.366], [-5.031, 5.814, 4.37], [-5.029, 1.454, 4.369], [-2.513, 1.452, 5.919], [-7.552, 5.819, 5.915], [-7.553, 1.457, 5.903], [-1.262, 3.636, 5.917], [-5.027, 5.809, 5.922], [-3.774, 3.63, 5.916], [-2.523, 5.812, 5.918], [-6.294, 3.636, 5.915], [-5.034, 1.45, 5.92], [-7.555, 0.004, 6.404], [-1.253, 2.188, 6.414], [-6.299, 2.182, 6.414], [-7.558, 4.362, 6.414], [-3.77, 2.177, 6.417], [-3.777, 6.538, 6.437], [-5.031, 4.359, 6.417], [-5.028, -0.006, 6.423], [-2.519, 4.357, 6.428], [-0.004, 0.007, 7.959], [-3.769, 2.175, 7.987], [-1.266, 2.177, 7.984], [-6.29, 2.176, 7.987], [-7.554, 4.37, 8.0], [-5.021, 4.36, 7.994], [-2.519, -0.001, 8.025], [-6.287, 6.537, 8.005], [-2.524, 4.363, 8.025], [-5.016, 2.89, 8.407], [-1.26, 0.732, 8.44], [-1.259, 5.133, 8.449], [-6.308, 0.727, 8.484], [-6.293, 5.063, 8.477], [-3.761, 0.742, 8.495], [-3.775, 5.083, 8.518], [-2.515, 2.886, 8.496], [-7.556, 2.907, 8.505], [-1.415, 3.96, 10.338], [-6.237, 6.5, 10.377], [-5.835, 3.336, 10.375], [-3.113, 1.896, 10.457], [-0.39, 0.727, 10.487], [-3.765, 5.264, 10.644], [-1.889, 5.459, 12.619], [-1.029, 2.605, 12.639], [-3.78, 3.508, 12.82], [-3.039, 0.325, 12.827], [-6.726, 4.732, 12.851], [-6.055, 1.371, 12.92], [-1.603, 4.04, 15.108], [-0.957, 0.826, 15.066], [-7.133, 6.134, 15.259], [-6.497, 3.078, 15.078], [-4.531, 5.146, 15.358], [-3.952, 1.841, 15.428], [-7.025, 4.479, 17.522], [-6.413, 1.277, 17.444], [-3.813, 0.032, 17.782], [-4.308, 3.716, 17.869], [-2.409, 5.668, 17.662], [-1.87, 2.312, 17.675]]}}], "notes_on_the_results": {"notes": ["the search could add or remove atoms at the chemical potentials given, as if from a reservoir, and the interface energy includes what that gained; had the two crystals been their only source, with pure elements left over, the same cells would give 2.21 J/m², or less if those elements reacted in turn"]}, "run_times": ["structure search with the learned potential PET-MAD, 3 runs (197 to 225 atoms): 904 to 1,486 s each on 16 vCPUs (AMD EPYC, Intel Xeon).", "r²SCAN relaxation in our DFT code, 3 runs (197 to 225 atoms): 291 to 826 s each on 16 vCPUs (AMD EPYC).", "r²SCAN single point in our DFT code (225 atoms): 805 s on 16 vCPUs (AMD EPYC).", "r²SCAN single point in our DFT code, 2 runs (197 to 216 atoms): 115 to 122 s each on 16 vCPUs (AMD EPYC, Intel Xeon)."]}